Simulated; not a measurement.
{"formula": "CsAcSnSe3", "space_group": "P2_1/m", "property": "Bader charges", "method": {"name": "r²SCAN+rVV10, with Bader's analysis of the density", "program": "our DFT code", "known_error": "In our tests on over 100 crystals, our DFT code's and VASP's mean charges of an element differed by 0.01 e in the median, and by about 0.3 e at most, in perchlorates, where our DFT code's match a calculation with all the electrons."}, "notes": ["Sites are numbered by element in the order of the structure's list, and are given only where an element's atoms differ by 0.05 e or more.", "A Bader charge is not an oxidation state: in a salt it's usually smaller, and in an alloy it also counts how the atoms share the space.", "Our own script averages the atoms' charges, and gives any maximum of the density on a bond between two like atoms of a non-metal or metalloid to those atoms.", "The values leave out spin–orbit coupling.", "The remaining notes are on the crystal's structure and ground state.", "The gap in r²SCAN+rVV10 is typically 20 to 30% too narrow, by our tests."], "values": {"mean_charges_e": {"Cs": 0.8, "Ac": 1.99, "Sn": 0.73, "Se": -1.17}, "charges_of_unlike_sites_e": {"Se1": -1.15, "Se2": -1.36, "Se3": -1.02}, "mean_basin_volumes_Å3": {"Cs": 39.6, "Ac": 26.1, "Sn": 26.3, "Se": 42.2}}, "structure": {"cell": {"a": 9.237, "b": 4.385, "c": 11.969, "beta": 106.84}, "sites": [["Cs", "2e", 0.2528, 0.25, 0.2874], ["Ac", "2e", 0.6565, 0.25, 0.1519], ["Sn", "2e", 0.1304, 0.25, 0.5605], ["Se", "2e", 0.0911, 0.25, 0.77], ["Se", "2e", 0.5858, 0.25, 0.8856], ["Se", "2e", 0.673, 0.25, 0.418]], "relaxed_in": "r²SCAN+rVV10", "starting_structure": "a calculated one from the Alexandria database"}, "ground_state": {"method": "r²SCAN+rVV10", "program": "our DFT code", "energy_above_hull_meV_per_atom": 42, "magnetic_order": "none"}, "notes_on_the_results": {"notes": ["The basins leave out 6% of the cell, where the density is under 0.001 electrons per bohr³."]}, "run_times": {"this_property": ["Our DFT code, r²SCAN+rVV10 single point with Bader charges (12 atoms, 96 k-points): 26 s on 16 vCPUs (Intel Xeon)."]}}